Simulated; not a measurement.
{"formula": "Eu3Rh4Pb13", "space_group": "Pm-3n", "property": "magnetic ground state among collinear orders", "method": {"name": "r²SCAN", "program": "dft", "known_error": "On compounds whose moments are Eu's in our tests, it told rightly whether a magnet has a net moment or is an antiferromagnet in 40 of 65, gave a net moment to 25 of the 51 antiferromagnets, and gave moments to all 6 that have no magnetic order. Its competing phases and elements may have used any of our builds. Put on one zero, their energies agreed within 0.13 meV per atom in nine of ten, but about one magnetic run in fifty ended in another state."}, "notes": ["The moments are spins alone, and a site's is that within a sphere whose radius is about 0.4 of its atom's shortest bond.", "The values with spin–orbit coupling rest on a further run, with no atom moved and the spins started along c. All the others leave it out.", "The polarisation is averaged over about 0.1 eV.", "Eu's filled 4f levels lie too high, and can add states of one spin at the Fermi level, so the polarisation may be far too large.", "r²SCAN puts Eu's filled 4f levels too high, which narrows the gap of a compound of divalent Eu or closes it, and its volume can be 5% too small.", "r²SCAN can choose the wrong magnetic order in a metal."], "caution": "Some of these results are doubtful; see the notes after them.", "values": {"magnetic_order": "ferrimagnetic", "kind_of_order_is_decided_in_this_method": false, "net_moment_μB_per_formula_unit": 6.91, "magnetisation_T": 0.16, "site_moments_μB": {"Eu": [6.9, -6.91], "Rh": -0.02}, "spin_polarisation_at_fermi_level_percent": 6, "with_spin_orbit": {"sizes_of_spin_moments_μB": {"Eu": 6.86}, "net_spin_moment_μB_per_formula_unit": 6.88}, "without_it_on_the_same_k_points": {"sizes_of_spin_moments_μB": {"Eu": 6.9}, "net_spin_moment_μB_per_formula_unit": 6.93}, "list_of_orders": [{"order": "spins opposed in 2/3 of the Eu–Eu pairs at 5.06 Å and 2/3 at 6.20 Å", "energy_meV_per_magnetic_atom": -5.6}, {"order": "spins opposed in all of the Eu–Eu pairs at 5.06 Å and half at 6.20 Å", "energy_meV_per_magnetic_atom": -5.3}, {"order": "spins opposed in half of the Eu–Eu pairs at 5.06 Å and half at 6.20 Å", "energy_meV_per_magnetic_atom": -4.9}, {"order": "spins opposed in 1/3 of the Eu–Eu pairs at 5.06 Å and 2/3 at 6.20 Å", "energy_meV_per_magnetic_atom": -4.7}, {"order": "the ground state's order (spins opposed in 2/3 of the Eu–Eu pairs at 5.06 Å and half at 6.20 Å)", "energy_meV_per_magnetic_atom": -4.5}, {"order": "parallel spins", "energy_meV_per_magnetic_atom": 0}]}, "structure": {"cell": {"a": 10.123}, "sites": [["Eu", "6c", 0.25, 0, 0.5], ["Rh", "8e", 0.25, 0.25, 0.25], ["Pb", "2a", 0, 0, 0], ["Pb", "24k", 0, 0.1557, 0.3047]], "relaxed_in": "r²SCAN", "starting_structure": "a calculated one from the Materials Project"}, "ground_state": {"method": "r²SCAN", "program": "dft", "energy_above_hull_meV_per_atom": 0}, "notes_on_the_results": {"notes": ["By their coarse meshes of k-points, the list's energies can be several meV off.", "The magnetic order is undecided, since the lowest states are too close to rank with confidence. One of them has opposed spins and no net moment, and the values are for another. Spins are opposed in 2/3 of the Eu–Eu pairs at 5.06 Å and in half at 6.20 Å.", "No state is clearly lower than this one, of those found from eight collinear starts. The list's distances and energies, per Eu, are from rougher runs with fewer k-points, on the structure relaxed from parallel spins. With the two compared states relaxed and with the full k-points, this state lies 4.3 meV per Eu below parallel spins. The list leaves out further states, from −4.1 up."]}}